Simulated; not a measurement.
{"material": "amorphous SiO₂/largely crystalline HfO₂ with an oxide layer of 75% Sn and 25% Tc", "family": "dipole layers between amorphous silica and largely crystalline hafnia", "design": {"dopant": "Tc", "codopant": "Sn", "share": 75}, "added_cations_1e14_per_cm2": {"Sn": 5.44, "Tc": 1.81}, "method": "Learned potentials made this structure. NEP89 quenched the two films, and PET-MAD relaxed them, and then, with every mass set to 25 u, melted the middle of the stack at 5000 K, held it at 3200 K for 4.5 ps, cooled it to 1400 K in 9 ps and then to 100 K, and relaxed it. r²SCAN at 500 eV (PAW, Γ point, dipole correction) then relaxed it for up to 12 steps, towards 0.12 eV/Å. Atoms tagged 0 stayed where the potentials put them, and those tagged 2 moved as one body. The undoped stacks' and crystalline oxides' values were calculated beforehand in the DFT code, with the same PAW files. A threshold shift is the vacuum step of a blank, which is the same stack with a layer of HfO₂, less this stack's. In trials with Tc alone, no chain of bonds joined the silica to the hafnia in 8 of 11 cells. The shift of such a cell is that of two separate faces with the oxide between them, and not of a bonded gate stack.", "check_against_measurements": "This method missed its check: for six elements, differences between mean shifts were 0.32 V off, where 0.25 was allowed and predicting no change gives 0.44. That supports a large change's direction, and not its size. The other quantities are unchecked. No measured shift was compared for Sn. No measured shift was compared for Tc.", "limits": "There is no silicon channel, gate metal or fixed charge, and the layer was put at the interface by hand. The potentials have no explicit long-range electrostatics. PET-MAD's energies favour large dipoles more than r²SCAN's do, so it probably exaggerates differences between layers. The slab's free faces can set its gap. The melt's height is fixed by an assumed volume for each oxide, which the added thickness mostly repeats.", "note": "This is one small glass. Its step scatters from glass to glass by 0.6 to 1.2 V, depending on the layer, so only the mean of many is a prediction. A state's shares are as the DFT code divides it among the atoms, and another division would give other shares.", "zero_of_the_shifts": "The blank only adds HfO₂ to HfO₂, which should shift nothing, yet its vacuum step lies 0.26 ± 0.05 V from that of the stack with no layer, for an unknown cause. So the zero of these shifts is unsure by about that much, and those from the blank were mostly more negative than the measured ones.", "threshold_shift_of_all_cells_V": {"mean": 0.016, "standard_error": 0.079, "cells": 110, "mean_from_the_stack_with_no_layer": 0.303}, "r2SCAN": {"vacuum_step_hafnia_less_silica_eV": -1.374, "slab_gap_eV": 1.539, "highest_filled_state_shares": {"Si": 0.0, "O": 0.95, "Hf": 0.01, "Sn": 0.03, "Tc": 0.02}, "lowest_empty_state_shares": {"Si": 0.0, "O": 0.5, "Hf": 0.01, "Sn": 0.06, "Tc": 0.43}, "threshold_shift_V": -0.099, "largest_force_left_eV_per_angstrom": 0.064, "dopants": {"Sn": {"effective_coordination_number": 4.87, "oxygen_bond_angstrom": 2.022, "share_of_its_oxygens_on_Si": 0.23, "share_of_its_oxygens_on_Hf": 0.5}, "Tc": {"effective_coordination_number": 3.92, "oxygen_bond_angstrom": 1.71, "share_of_its_oxygens_on_Si": 0.0, "share_of_its_oxygens_on_Hf": 0.38}}, "Si_O_Si_bridges": 45, "oxygens_on_one_Si": 6, "O_O_bonds": 0}, "structure_from_the_learned_potentials": {"cell_angstrom": [10.5, 10.5, 30.0], "elements": "Si Si O O O O O Si O O Si O O O Si O O O Si O O Si Si O O O O Si O O O O Si O Si O Si O Si O O O O O Si O Si Si Si O O Si Si O O O O O O Si O O O O O Si O Si Si O Si O O O O Hf O Hf Hf Hf O O O O O O Hf Hf Hf O O O Hf Hf Hf O O O O O Hf O O O O Hf Hf O O Hf O Hf O O O Hf Hf O O O Hf Hf O O Hf O Hf Hf O Hf O Hf O O O O O O O O O O O O O O O Sn Tc Sn Sn O O O O Tc O Sn O O O O Sn O O O O O O Sn O", "tags": "000111010100000011001001000110110001111011011111100000000101101100010110222122122112112112122112112122221111222212121212121111222122111111112222111111111111111111111111111", "positions_angstrom": [[7.484, 8.54, 6.229], [7.099, 0.85, 6.217], [1.597, 6.34, 5.886], [5.784, 0.217, 12.188], [5.398, 4.406, 12.255], [8.226, 9.45, 11.561], [4.735, 9.194, 8.895], [1.656, 8.763, 11.522], [6.748, 2.186, 5.351], [10.104, 0.723, 11.2], [2.865, 2.581, 6.354], [6.34, 3.605, 7.461], [8.898, 7.745, 6.275], [1.711, 3.65, 5.917], [1.023, 4.974, 6.528], [5.766, 0.5, 7.117], [2.742, 4.99, 12.615], [8.095, 4.422, 11.862], [5.43, 6.338, 5.992], [4.28, 2.982, 5.713], [6.59, 2.435, 11.014], [6.027, 9.98, 8.367], [9.657, 0.68, 8.047], [10.464, 3.181, 11.324], [5.428, 6.012, 7.607], [2.886, 7.628, 7.843], [1.308, 4.886, 8.13], [3.854, 3.841, 12.337], [1.624, 6.043, 10.34], [9.919, 5.189, 6.336], [6.698, 0.223, 9.636], [0.094, 5.498, 12.402], [6.574, 5.019, 8.244], [10.076, 2.051, 8.842], [5.82, 3.424, 5.92], [1.801, 1.661, 10.094], [5.844, 1.021, 10.755], [3.76, 2.833, 13.637], [1.616, 5.939, 11.968], [6.456, 7.503, 5.562], [4.406, 1.215, 9.994], [9.712, 5.163, 9.931], [7.07, 8.876, 7.777], [2.017, 7.442, 12.381], [6.627, 4.038, 11.249], [6.442, 4.808, 9.831], [9.651, 4.572, 11.436], [3.897, 2.067, 15.125], [9.527, 9.793, 10.702], [3.097, 2.569, 7.953], [2.08, 8.963, 5.757], [1.762, 10.338, 6.587], [2.645, 7.499, 6.238], [8.332, 1.097, 7.237], [2.472, 10.2, 8.031], [7.482, 9.965, 5.417], [10.321, 6.966, 8.287], [2.632, 8.845, 10.264], [4.007, 6.961, 5.549], [0.514, 5.803, 9.2], [1.844, 9.986, 12.567], [2.395, 1.121, 5.833], [9.394, 9.963, 9.092], [3.524, 3.404, 10.769], [0.201, 0.15, 6.917], [9.241, 6.435, 7.165], [7.943, 5.784, 7.857], [0.24, 1.938, 10.349], [3.154, 8.936, 8.765], [0.132, 8.645, 10.999], [3.216, 2.265, 9.608], [5.884, 4.93, 5.264], [5.509, 4.236, 22.719], [5.512, 7.737, 22.712], [8.037, 0.743, 22.913], [0.043, 7.714, 20.614], [8.034, 7.741, 22.91], [4.253, 0.736, 24.296], [5.074, 0.907, 20.495], [9.502, 4.239, 24.308], [2.783, 7.734, 22.903], [0.382, 10.084, 15.468], [6.705, 6.021, 21.076], [0.262, 0.75, 22.715], [8.278, 9.936, 17.394], [1.495, 5.979, 21.078], [4.254, 4.235, 24.302], [4.335, 8.305, 16.697], [2.643, 9.436, 19.31], [5.543, 2.489, 24.676], [6.619, 2.487, 21.005], [0.258, 4.237, 22.725], [9.503, 7.74, 24.297], [7.997, 5.966, 19.465], [0.257, 4.292, 20.578], [3.103, 2.482, 24.731], [1.483, 9.528, 21.075], [7.985, 5.753, 17.298], [0.294, 9.491, 24.659], [0.28, 5.151, 15.539], [1.671, 9.487, 23.192], [0.26, 7.736, 22.715], [2.787, 0.74, 22.906], [3.104, 9.485, 24.717], [5.447, 6.638, 16.251], [0.103, 0.602, 20.588], [5.26, 4.357, 20.533], [4.079, 2.704, 20.449], [8.353, 5.995, 24.73], [9.506, 0.741, 24.3], [5.513, 0.747, 22.717], [1.667, 2.487, 23.205], [4.166, 9.544, 20.697], [5.542, 9.488, 24.664], [1.594, 4.402, 19.075], [6.919, 5.989, 23.202], [3.014, 2.905, 18.452], [8.034, 4.24, 22.922], [9.996, 7.6, 16.656], [3.104, 5.99, 24.728], [5.348, 7.837, 20.571], [6.921, 9.491, 23.2], [0.998, 2.423, 20.995], [9.425, 9.412, 20.918], [8.001, 9.429, 19.432], [3.416, 0.86, 18.971], [4.251, 7.734, 24.292], [1.666, 5.984, 23.204], [8.355, 9.49, 24.728], [2.745, 6.085, 19.35], [0.293, 5.992, 24.676], [6.919, 2.491, 23.207], [2.615, 9.448, 17.12], [5.686, 9.596, 16.794], [6.679, 9.517, 21.028], [6.652, 4.328, 19.114], [6.708, 7.723, 19.13], [1.462, 7.704, 19.2], [8.848, 0.992, 19.741], [0.802, 10.404, 18.795], [8.355, 2.489, 24.736], [5.542, 5.988, 24.668], [0.295, 2.486, 24.679], [2.783, 4.236, 22.919], [7.482, 5.557, 14.572], [5.329, 1.333, 15.186], [6.062, 3.949, 16.183], [6.663, 0.803, 16.62], [0.837, 6.637, 16.043], [2.21, 9.565, 14.422], [9.012, 9.268, 15.715], [2.272, 6.454, 17.027], [1.245, 7.604, 14.672], [8.035, 8.375, 14.235], [4.159, 6.136, 20.814], [6.76, 5.458, 16.076], [9.14, 7.723, 19.12], [1.381, 0.573, 16.962], [3.804, 8.562, 14.798], [2.616, 0.938, 15.16], [9.485, 5.974, 20.859], [1.24, 2.35, 17.627], [7.284, 9.937, 13.208], [7.793, 2.29, 17.186], [6.309, 0.83, 18.895], [3.992, 7.827, 18.78], [3.649, 2.852, 16.521], [9.131, 3.947, 19.482], [7.904, 0.395, 14.87], [7.703, 2.536, 19.158], [4.085, 4.645, 18.755]]}, "structure_after_r2SCAN": {"cell_angstrom": [10.5, 10.5, 30.0], "elements": "Si Si O O O O O Si O O Si O O O Si O O O Si O O Si Si O O O O Si O O O O Si O Si O Si O Si O O O O O Si O Si Si Si O O Si Si O O O O O O Si O O O O O Si O Si Si O Si O O O O Hf O Hf Hf Hf O O O O O O Hf Hf Hf O O O Hf Hf Hf O O O O O Hf O O O O Hf Hf O O Hf O Hf O O O Hf Hf O O O Hf Hf O O Hf O Hf Hf O Hf O Hf O O O O O O O O O O O O O O O Sn Tc Sn Sn O O O O Tc O Sn O O O O Sn O O O O O O Sn O", "tags": "000111010100000011001001000110110001111011011111100000000101101100010110222122122112112112122112112122221111222212121212121111222122111111112222111111111111111111111111111", "positions_angstrom": [[7.484, 8.54, 6.229], [7.099, 0.85, 6.217], [1.597, 6.34, 5.886], [5.639, 0.235, 12.098], [5.401, 4.504, 12.168], [8.162, 9.464, 11.52], [4.735, 9.194, 8.895], [1.621, 8.87, 11.494], [6.748, 2.186, 5.351], [10.025, 0.762, 11.184], [2.865, 2.581, 6.354], [6.34, 3.605, 7.461], [8.898, 7.745, 6.275], [1.711, 3.65, 5.917], [1.023, 4.974, 6.528], [5.766, 0.5, 7.117], [2.799, 5.202, 12.491], [8.119, 4.429, 11.864], [5.43, 6.338, 5.992], [4.28, 2.982, 5.713], [6.582, 2.457, 11.035], [6.027, 9.98, 8.367], [9.657, 0.68, 8.047], [10.476, 3.202, 11.344], [5.428, 6.012, 7.607], [2.886, 7.628, 7.843], [1.308, 4.886, 8.13], [3.836, 4.024, 12.146], [1.61, 6.162, 10.297], [9.919, 5.189, 6.336], [6.673, 0.277, 9.613], [0.109, 5.558, 12.372], [6.574, 5.019, 8.244], [10.076, 2.051, 8.842], [5.82, 3.424, 5.92], [1.79, 1.711, 10.121], [5.794, 1.081, 10.705], [3.614, 2.995, 13.373], [1.598, 6.08, 11.915], [6.456, 7.503, 5.562], [4.368, 1.295, 9.971], [9.732, 5.15, 9.922], [7.07, 8.876, 7.777], [1.969, 7.566, 12.376], [6.656, 4.064, 11.24], [6.481, 4.813, 9.82], [9.671, 4.596, 11.436], [3.701, 2.429, 14.907], [9.476, 9.822, 10.684], [3.097, 2.569, 7.953], [2.08, 8.963, 5.757], [1.762, 10.338, 6.587], [2.645, 7.499, 6.238], [8.332, 1.097, 7.237], [2.472, 10.2, 8.031], [7.482, 9.965, 5.417], [10.321, 6.966, 8.287], [2.619, 8.878, 10.254], [4.007, 6.961, 5.549], [0.515, 5.814, 9.186], [1.782, 10.162, 12.443], [2.395, 1.121, 5.833], [9.366, 9.967, 9.076], [3.502, 3.574, 10.602], [0.201, 0.15, 6.917], [9.241, 6.435, 7.165], [7.943, 5.784, 7.857], [0.222, 1.96, 10.358], [3.154, 8.936, 8.765], [0.097, 8.699, 10.984], [3.179, 2.326, 9.581], [5.884, 4.93, 5.264], [5.131, 4.794, 22.358], [5.133, 8.294, 22.352], [7.658, 1.3, 22.552], [-0.308, 8.261, 20.257], [7.656, 8.299, 22.549], [3.874, 1.294, 23.936], [4.737, 1.422, 20.138], [9.124, 4.796, 23.947], [2.404, 8.291, 22.542], [0.153, 10.546, 15.234], [6.345, 6.56, 20.706], [-0.116, 1.307, 22.354], [8.079, 10.494, 17.176], [1.127, 6.532, 20.724], [3.876, 4.792, 23.941], [4.186, 8.712, 16.442], [2.298, 9.946, 18.954], [5.164, 3.046, 24.315], [6.259, 3.035, 20.631], [-0.12, 4.794, 22.364], [9.124, 8.297, 23.936], [7.652, 6.509, 19.108], [-0.096, 4.84, 20.226], [2.725, 3.04, 24.37], [1.134, 10.069, 20.704], [7.742, 6.23, 16.925], [-0.084, 10.049, 24.298], [-0.04, 5.587, 15.361], [1.293, 10.045, 22.831], [-0.118, 8.293, 22.354], [2.408, 1.297, 22.545], [2.726, 10.042, 24.356], [5.215, 7.043, 15.883], [-0.228, 1.158, 20.234], [4.919, 4.888, 20.175], [3.737, 3.217, 20.071], [7.975, 6.552, 24.369], [9.128, 1.298, 23.939], [5.135, 1.304, 22.356], [1.289, 3.044, 22.844], [3.807, 10.083, 20.333], [5.164, 10.045, 24.303], [1.247, 4.952, 18.728], [6.54, 6.547, 22.841], [2.682, 3.454, 18.115], [7.656, 4.797, 22.561], [9.8, 8.042, 16.531], [2.726, 6.547, 24.367], [4.994, 8.36, 20.229], [6.543, 10.049, 22.839], [0.658, 2.974, 20.624], [9.087, 9.968, 20.587], [7.654, 9.987, 19.152], [3.052, 1.377, 18.572], [3.873, 8.292, 23.931], [1.288, 6.541, 22.843], [7.977, 10.048, 24.367], [2.403, 6.613, 19.038], [-0.085, 6.549, 24.315], [6.54, 3.048, 22.846], [2.353, 9.892, 16.74], [5.558, 9.969, 16.492], [6.291, 10.082, 20.687], [6.311, 4.868, 18.74], [6.354, 8.261, 18.783], [1.116, 8.226, 18.83], [8.506, 1.568, 19.454], [0.468, 10.927, 18.427], [7.977, 3.047, 24.375], [5.164, 6.546, 24.308], [-0.084, 3.044, 24.318], [2.405, 4.793, 22.558], [7.249, 5.99, 14.165], [5.113, 1.691, 15.0], [5.87, 4.385, 15.801], [6.478, 1.233, 16.353], [0.562, 7.073, 15.807], [2.019, 9.939, 14.349], [8.848, 9.705, 15.588], [2.04, 6.884, 16.702], [0.875, 8.049, 14.428], [7.876, 8.598, 14.271], [3.806, 6.662, 20.495], [6.549, 5.899, 15.677], [8.777, 8.278, 18.799], [1.171, 1.118, 16.673], [3.62, 8.907, 14.563], [2.391, 1.357, 14.933], [9.13, 6.518, 20.498], [0.93, 2.911, 17.248], [7.159, 10.035, 13.09], [7.544, 2.785, 16.861], [5.992, 1.318, 18.544], [3.665, 8.332, 18.469], [3.42, 3.314, 16.228], [8.788, 4.496, 19.133], [7.733, 0.711, 14.61], [7.372, 3.089, 18.808], [3.747, 5.186, 18.42]]}, "run_times": ["melt and quench of 2 cells with the learned potential PET-MAD, 64 runs (171 atoms): 4,347 to 7,940 s each on 4 vCPUs (AMD EPYC).", "r²SCAN relaxation, 126 runs (171 atoms): 133 to 1,594 s each on 16 vCPUs (AMD EPYC, Intel Xeon).", "HSE06 single point, 4 runs (171 atoms): 742 to 1,314 s each on 16 vCPUs (AMD EPYC)."]}